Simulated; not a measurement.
{"formula": "AlNbO4", "space_group": "C2/m", "property": "point defect", "of": {"defect": "Tb on Nb's site"}, "method": {"name": "HSE06 supercell at one k-point, with the atoms held where r²SCAN left them after a search in PBEsol, and corrected for its size, with the 4f electrons of Tb held in the core, as many as Tb³⁺ has", "program": "VASP 6.6.1, with our DFT code for the band gap and the permittivities, and pydefect 0.10.1 for the correction", "known_error": "This sort of defect wasn't checked systematically, but donors' levels deeper than 0.1 eV were 0.3 eV from measured ones on average, and anion vacancies' 0.5 eV; any level at which the 4f shell of Tb gains or loses an electron is missing, and so is any charge that needs one."}, "notes": ["Charges from +2 to −2 were calculated, in a supercell of 96 atoms whose images lie 10.0 Å apart. There, at one mean-value k-point, away from Γ, VASP relaxed 16 defect structures with PBEsol, and then, with r²SCAN, the best at each charge that the defect held. A relaxation stops, often at its first step in the second functional, once it is predicted to gain under 4 meV more in the first or 8 meV in the second, and that gain is counted. One that runs out of steps may have up to 50 meV left. The size correction (after Kumagai and Oba) uses a static permittivity of 8.0 to 14.4 by axis.", "The 4f electrons of Tb are held in the core, so any band edge, level or trapping that they would bring is left out.", "Each charge's spin was chosen at a k-point that splits degenerate levels, and in PBEsol unless another came close there, so a higher one may be the true one. This Tb has no valence electron left to give once the defect's charge is −2, so at 0 the further holes are on the host's atoms. Only the nearest neighbours are listed, so longer bonds may be left out.", "The remaining notes are on the crystal's structure and ground state.", "A crystal with this formula and space group has been made, but this one began from another, predicted structure, and needn't have the same arrangement of atoms.", "In a wide-gap oxide of Ti, V, Nb, Ta, Mo or W, the gap in r²SCAN is typically 0 to 15% below the measured edge of absorption, by our tests."], "caution": "Some of these results are doubtful; see the notes after them.", "values": {"host_band_gap_eV": 4.67, "stable_charges": null, "transition_levels": [{"charges": "+1/0", "above_valence_band_eV": null, "below_conduction_band_eV": null}, {"charges": "0/-1", "above_valence_band_eV": 2.5, "below_conduction_band_eV": 2.17}, {"charges": "-1/-2", "above_valence_band_eV": 2.61, "below_conduction_band_eV": 2.06}]}, "structure": {"cell": {"a": 11.828, "b": 3.769, "c": 6.611, "beta": 105.91}, "sites": [["Al", "4i", 0.0994, 0, 0.1814], ["Nb", "4i", 0.1905, 0, 0.7521], ["O", "4i", 0.0624, 0, 0.8778], ["O", "4i", 0.1291, 0, 0.4748], ["O", "4i", 0.2659, 0, 0.1721], ["O", "4i", 0.3651, 0, 0.8056]], "relaxed_in": "r²SCAN", "starting_structure": "a calculated one from the Materials Project"}, "ground_state": {"method": "r²SCAN", "program": "our DFT code", "energy_above_hull_meV_per_atom": 51, "magnetic_order": "none"}, "notes_on_the_results": {"notes": ["VASP then ran HSE06 on five of the defect's structures and on the perfect cell, with the atoms held. Those are the states that were stable in r²SCAN or might become so, and the hybrid hasn't tested any other charge. The valence-band top is the perfect cell's highest level, moved by r²SCAN's step from its k-point to the true top, and the gap of 4.7 eV is HSE06's by our DFT code.", "The study in r²SCAN has these doubts. At a charge of +2 the last hole lies on the host, is repelled by the defect, and is bound by less than the valence-band top moves from r²SCAN to HSE06, so that charge isn't counted. At a charge of +1, but for the move of the valence-band top to HSE06's, holes are bound hardly more deeply than in the perfect crystal, if at all, and may lie on the host. So that charge isn't counted. Whether a charge more positive than 0 is stable isn't known, since that turns on an energy that this method can't give. The hybrid ran only on its structures, so a level beside a charge of +1 isn't settled here either.", "A charge of +2 isn't counted, since in r²SCAN the last carrier at +2 lies on the host, and is repelled by the defect.", "As the Fermi level rises through the gap, the defect's charge seems to go from +2 to +1, then 0, then −1, then −2. (+2/+1) isn't settled, and came out 0.38 eV above the valence-band top and 4.29 eV below the conduction-band bottom. (+1/0) isn't settled, and came out 1.42 eV above the valence-band top and 3.25 eV below the conduction-band bottom. (0/−1) lies 2.50 eV above the valence-band top and 2.17 eV below the conduction-band bottom. (−1/−2) lies 2.61 eV above the valence-band top and 2.06 eV below the conduction-band bottom.", "Counting from the valence-band top, the study from r²SCAN's energies, in the same gap, has (+2/+1) at 0.54 eV; (+1/0) at 1.43 eV; (0/−1) at 2.27 eV; (−1/−2) at 2.78 eV. Not all of that study's levels are settled.", "At a charge of −2, it has 5 O at 1.98 to 2.28 Å, where Nb had 5 O at 1.78 to 2.00 Å. At a charge of −1, with one unpaired electron and 87% of the atoms' spin on two O, it has 5 O at 2.11 to 2.23 Å, where Nb had 5 O at 1.78 to 2.00 Å, and one O atom has moved 1.0 Å off its site. At a charge of 0, it has 5 O at 2.09 to 2.26 Å, where Nb had 5 O at 1.78 to 2.00 Å, and lies 0.3 Å off the site, and one O atom has moved 1.1 Å away from the defect's site, and two O have formed a bond of 1.49 Å. At a charge of +1, with one unpaired electron and 87% of the atoms' spin on one O, it has 5 O at 2.06 to 2.43 Å, where Nb had 5 O at 1.78 to 2.00 Å, and lies 0.4 Å off the site, and one O atom has moved 1.1 Å away from the defect's site, and two O have formed a bond of 1.49 Å. At a charge of +2, with two unpaired electrons and 79% of the atoms' spin on two O, it has 5 O at 2.09 to 2.40 Å, where Nb had 5 O at 1.78 to 2.00 Å, and lies 0.4 Å off the site, and one O atom has moved 1.1 Å away from the defect's site, and two O have formed a bond of 1.48 Å.", "At a charge of 0, HSE06 leaves a force of 1.3 eV/Å, net of any in the perfect cell, on an atom, so that state might gain up to some tenths of an eV by relaxing.", "The charge −1 is stable by only 0.05 eV, which is within this method's error, so it may not be stable at all. In such a compound of Nb, HSE06's gap may be too wide as well as too narrow, and the levels' depths err with it.", "The remaining notes are on the crystal's structure and ground state.", "The crystal lies 51 meV per atom above another structure of this formula, one from the Materials Project in space group C2/m too but with its atoms arranged differently."]}, "run_times": {"this_property": ["Our DFT code, r²SCAN single point (12 atoms, 72 k-points): 9 s on 4 vCPUs (AMD EPYC).", "Our DFT code, HSE06 single point with band energies (12 atoms, 36 k-points, bands at 4 k-points): 29 s on 16 vCPUs (AMD EPYC).", "Our DFT code, r²SCAN single point with band energies (12 atoms, 128 k-points, bands at 4 k-points): 12 s on 4 vCPUs (AMD EPYC).", "Our DFT code, r²SCAN DFPT Γ-point phonons, permittivity and Born charges with their ground state (12 atoms, 72 k-points, further k-points of its own for the field's response): 18 s on 16 vCPUs (AMD EPYC).", "pydefect, finite-size charge corrections, 21 runs: 2 to 5 s each on 4 vCPUs, summing to 53 s.", "Its runs, timed or not, include those on the perfect crystal, and the semilocal search for the defect's structures."]}}